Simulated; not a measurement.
{"formula": "SiSe", "space_group": "Cmc2_1", "property": "refractive index and optical absorption", "method": {"name": "r²SCAN+rVV10 by independent particles, moved to HSE06's gap, without excitons, local fields, phonons or spin–orbit coupling", "program": "dft", "known_error": "In our tests on 54 crystals with direct gaps over 1.2 eV, it missed the refractive index measured below the gap by 3% on average, while Abbe numbers were about a quarter too high, and absorption near the edge was often only half the measured."}, "notes": ["Local fields would lower the index and the absorption most for light polarised perpendicular to its layers. In our tests on four layered semiconductors, that index less the one within the layers was 0.2 to 0.6 too high, so a large birefringence may be half the real one, and a small one many times too small or of the wrong sign.", "The onsets share the error of HSE06's gap. In our tests on 150 semiconductors to which it gave 1 to 4 eV, HSE06 missed the measured gap by 0.3 eV on average, and was up to about 1 eV too narrow in ionic ones.", "Coordinates of k are in the reciprocal axes of the conventional cell."], "caution": "Some of these results are doubtful; see the notes after them.", "values": {"refractive_index_at_long_wavelengths": 2.8, "electronic_permittivity": 7.86, "refractive_index_at_589_nm": 2.77, "refractive_index_at_589_nm_by_polarisation": {"along a": 3.02, "along b": 2.9, "along c": 2.38}, "birefringence_at_long_wavelengths": 0.18, "birefringence_at_589_nm": 0.646, "abbe_number": null, "onset_of_direct_absorption_at_1_per_μm_eV": 1.16, "onset_above_band_gap_eV": 0.14, "onset_of_direct_absorption_at_10_per_μm_eV": 2.71, "direct_absorption_at_589_nm_per_μm": 5.6, "efficiency_of_an_ideal_solar_cell_0.5_μm_thick_by_direct_absorption_percent": 27.8}, "structure": {"cell": {"a": 3.506, "b": 14.032, "c": 3.967}, "sites": [["Si", "4a", 0, 0.0457, 0], ["Se", "4a", 0, 0.3493, 0.4433]], "relaxed_in": "r²SCAN+rVV10", "starting_structure": "a calculated one from the Alexandria database"}, "ground_state": {"method": "r²SCAN+rVV10", "program": "dft", "energy_above_hull_meV_per_atom": 47, "magnetic_order": "none"}, "notes_on_the_results": {"notes": ["Every transition is moved up by 0.36 eV, which makes the least direct gap 1.13 eV, as in HSE06. The band gap in HSE06 is 1.02 eV, and without phonons nothing is absorbed between the two.", "The transition across r²SCAN+rVV10's least direct gap, at the zone-boundary point k = (0, 1, 0), is weak: its Kane energy 2|p|²/m is 0.12 eV, as a mean over polarisations (0.00 along a, 0.00 along b and 0.35 along c). The first transition at that point whose mean Kane energy is 1 eV or more lies 1.13 eV higher.", "Some polarisation reaches 1 per μm at 1.13 eV, and at 2.33 eV all of them do, a spread of 1.20 eV. By axis, it is first reached at 1.37 eV along a, 2.33 eV along b and 1.13 eV along c.", "Up to 8 eV, the mean ε₂, smoothed, has peaks of 2.5 at 1.5 eV, 14 at 5.2 eV and 15 at 5.9 eV.", "Light of 589 nm lies above the direct gap, so the index there is the real part of a complex one, which we haven't tested and which can change fast with the wavelength. The mean index rises by 0.2212 from 656 to 486 nm, for an Abbe number of 8.0, which doesn't count, since the crystal absorbs at or near those wavelengths.", "The mean indices, the absorption, its onsets and the efficiency are from n and k averaged over the three principal polarisations, whose permittivities are the eigenvalues of the complex tensor. The electronic permittivity is the mean of those eigenvalues in the static limit, and so needn't be the mean index squared. At 589 nm the three polarisations have indices of 2.38, 2.90 and 3.02, and coefficients 4πk/λ of 15, 0.54 and 1.4 per μm. Where the polarisations differ much, a real film or powder can be far from their mean, depending on its grains' size and orientation.", "Sunlight (AM1.5G) offers 47.4 mA/cm² above the band gap of 1.02 eV, of which a film 500 nm thick on a mirror, with no reflection at its front, absorbs 41.8 by direct transitions. With only the radiative loss of a perfect absorber with that gap, a film's efficiency would be 27.8%.", "The remaining notes are on the crystal's structure and ground state.", "At its size, the gap in r²SCAN+rVV10 is typically 20 to 40% too narrow, by our tests, and can be under half the real one."]}, "run_times": {"this_property": ["HSE06 single point with band energies (4 atoms, 189 k-points, bands at 3 k-points): 15 s on 16 vCPUs (AMD EPYC).", "r²SCAN+rVV10 single point with independent-particle optics, 2 runs (4 atoms, 336 k-points): 10 s (1 k-point for the optics, 7 empty bands) and 2.6 min (19 empty bands) on 4 vCPUs.", "Together these used 15 vCPU-minutes."]}}